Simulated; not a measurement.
{"formula": "RbBa2Bi3O9", "space_group": "P-3m1", "property": "band gap", "method": {"name": "HSE06, without phonons or spin–orbit coupling, but for the values that name the coupling", "program": "dft", "known_error": "In our tests HSE06 closed several narrow gaps, of up to 0.3 eV, and an optical one of 0.75 eV. A zero can also be false where the real crystal has a lower symmetry."}, "notes": ["The calculation keeps the crystal's symmetry, so it could miss a gap that needs orbitals or charges to order, or atoms to pair."], "caution": "The crystal's structure or ground state is in some doubt; see the notes after the results.", "structure": {"cell": {"a": 6.109, "c": 7.474}, "sites": [["Rb", "1a", 0, 0, 0], ["Ba", "2d", "1/3", "2/3", 0.3337], ["Bi", "1b", 0, 0, 0.5], ["Bi", "2d", "1/3", "2/3", 0.8361], ["O", "3e", 0.5, 0, 0], ["O", "6i", 0.1711, 0.8289, 0.6556]], "relaxed_in": "r²SCAN", "starting_structure": "a calculated one, made by putting other elements into a structure from the Materials Project or the Crystallography Open Database and relaxing it with the learned potential PET-OMat"}, "values": {"band_gap_eV": 0.0, "band_gap_with_spin_orbit_eV": 0.0}, "ground_state": {"method": "r²SCAN", "program": "dft", "energy_above_hull_meV_per_atom": 0, "band_gap_eV": 0.0, "band_gap_with_spin_orbit_eV": 0.0, "magnetic_order": "none"}, "notes_on_the_results": {"notes": ["When HSE06 is made self-consistent with spin–orbit coupling, there is still no gap.", "The remaining notes are on the crystal's structure and ground state.", "By the formula's charges, its Bi has a partly filled s shell, so in the real crystal those ions may split into two valences and open a gap. In our tests BaBiO₃, SrBiO₃ and BiO₂ were metals with one Bi site, but had gaps in lower forms with two."]}, "run_times": {"this_property": ["HSE06 single point with band energies (15 atoms, 100 k-points, bands at 3 k-points): 26 s on 16 vCPUs (AMD EPYC).", "r²SCAN+SOC single point with band energies (15 atoms, 144 k-points, with a search for the band edges over many further k-points): 16 s on 16 vCPUs (Intel Xeon).", "HSE06+SOC single point with band energies (15 atoms, 100 k-points, bands at 1 k-point): 2.1 min on 32 vCPUs (AMD EPYC).", "Together these used 77 vCPU-minutes."]}}